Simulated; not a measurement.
{"formula": "NaInO2", "space_group": "R-3m", "property": "the gap and the moments in a hybrid functional", "method": {"name": "a hybrid functional, starting from the crystal as relaxed in r²SCAN", "program": "dft", "settings": {"hybrid": "PBE0"}, "run_in": "PBE0", "as_run": ["The DFT code calculated the crystal as relaxed in r²SCAN, with no atom moved, in PBE0, which has 25% exact exchange at every range, with the rest of exchange and correlation from PBE."], "in_general": "Bands and any moments are made self-consistent in the hybrid from the ground state's magnetic order, with atoms held and without spin–orbit coupling. The less a crystal screens, the more exact exchange it needs. In our tests against 125 nonmagnetic solids' measured gaps, HSE06 was mostly nearer where PBE0 gave under 5 eV, which averaged 0.5 too wide. PBE0 was nearer above. Beyond 6.5 eV both fell short. The DFT code gives the levels and the moments, and our own scripts find the band edges among them."}, "notes": ["The DFT code calculated the crystal as relaxed in r²SCAN, with no atom moved, in PBE0, which has 25% exact exchange at every range, with the rest of exchange and correlation from PBE."], "structure": {"cell": {"a": 3.241, "c": 16.317}, "sites": [["Na", "3a", 0, 0, 0], ["In", "3b", 0, 0, 0.5], ["O", "6c", 0, 0, 0.2381]], "relaxed_in": "r²SCAN", "starting_structure": "a calculated one from the Materials Project"}, "values": {"band_gap_by_PBE0_in_eV": 4.3}, "notes_on_the_results": {"notes": ["Band gap (PBE0): 4.30 eV, indirect, from the zone-boundary point k = (0, 0, 1.5) to Γ. The least direct gap is 4.38 eV, at Γ. r²SCAN's own gap is 2.69 eV, and its least direct gap is 2.77 eV. Here k is in the reciprocal axes of the conventional cell."]}, "run_times": {"this_calculation": ["PBE0 single point with band energies (4 atoms, 196 k-points, bands at 3 k-points): 5 s on 16 vCPUs (AMD EPYC)."]}}